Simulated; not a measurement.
{"formula": "CuMnRhO6", "space_group": "P-31c", "property": "effective masses", "method": {"name": "r²SCAN without spin–orbit coupling or phonons, as the bare bands' conductivity masses, averaged over each edge's carriers at 300 K", "program": "The DFT code and BoltzTraP2 26.3.1", "known_error": "Our tests don't cover masses that fail their checks, or that are from a gap under 0.1 eV."}, "notes": ["Carrier masses, by BoltzTraP2 on the DFT code's bands in r²SCAN without spin–orbit coupling, whose gap is 0.06 eV. They are averaged over the carriers in all of a band edge's valleys at 300 K, with one relaxation time. Below, k is in the reciprocal axes of the conventional cell. The figures in these notes are only a guide, and aren't given as values.", "The remaining notes are on the crystal's structure and ground state.", "r²SCAN binds monovalent Cu in oxides too weakly against divalent Cu and the metal, by about 0.1 eV for each Cu atom in our test against measurement. So it makes Cu₂O unstable against CuO and Cu, though the real one is stable.", "r²SCAN can choose the wrong magnetic order, or give one to a crystal that really has none."], "caution": "Some of these results are doubtful; see the notes after them.", "structure": {"cell": {"a": 4.889, "c": 8.469}, "sites": [["Cu", "2b", 0, 0, 0], ["Mn", "2c", "1/3", "2/3", 0.25], ["Rh", "2d", "2/3", "1/3", 0.25], ["O", "12i", 0.0101, 0.3527, 0.1273]], "relaxed_in": "r²SCAN", "starting_structure": "a calculated one from the Alexandria database"}, "values": {"electron_mass_mₑ": null, "hole_mass_mₑ": null}, "ground_state": {"method": "r²SCAN", "program": "dft", "energy_above_hull_meV_per_atom": 137, "magnetic_order": "antiferromagnetic", "kind_of_order_is_decided_in_this_method": false}, "notes_on_the_results": {"notes": ["Electrons, whose edge lies at a point near k = (0.19, 0, 0.46): 2.17 mₑ in the ab plane and 3.68 along c, with a harmonic mean of 2.51. Their density-of-states mass, with all bands and valleys, is 8.50 mₑ. At the edge's own wavevector, the next band of its spin lies 0.29 eV higher. Among the states within 0.1 eV of the edge, that vertical distance falls to zero.", "Holes, whose edge lies at a point near k = (0.24, 0.05, 0): 2.53 mₑ in the ab plane and 4.79 along c, with a harmonic mean of 3.00. Their density-of-states mass, with all bands and valleys, is 7.53 mₑ. At the edge's own wavevector, the next band of its spin lies 0.37 eV lower. Among the states within 0.1 eV of the edge, that vertical distance falls to about 0.13 eV.", "With a gap under 0.1 eV the masses are unsure, since a slight error in the levels could close it, or change a light mass greatly.", "The remaining notes are on the crystal's structure and ground state.", "The magnetic order is undecided, since the lowest states are too close to rank with confidence.", "The Cu, Mn and Rh ions lie on a symmetry axis and, by a rough count from the net moment, may have their d level partly filled, and no run started from a Jahn–Teller distortion that alternates from ion to ion. So r²SCAN could have missed a gap that needs such a distortion, or an order of the orbitals or charges.", "In its magnetic order, a distortion shifts atoms by up to 0.06 Å, which is averaged out in the structure that is given.", "Without a U, the gap in r²SCAN of a compound with moments on an open d shell can be several times too narrow.", "The ground state leaves out spin–orbit coupling, which is strong on Rh, and can change or remove the moments, and with them the order and any gap."]}, "run_times": {"this_property": ["r²SCAN single point with band energies, 6 runs (18 atoms, 600 k-points, spin-polarised): from 38 s (bands at 2 k-points) to 2.1 min (bands at 261 k-points) on 16 vCPUs, summing to 8.2 min.", "BoltzTraP2, band interpolation and Boltzmann transport (18 atoms, 12 bands, 557 irreducible k-points): 12 s on 4 vCPUs (Intel Xeon).", "Together these used 2.2 vCPU-hours."]}}